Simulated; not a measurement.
{"formula": "SrCN2", "space_group": "R-3m", "property": "electronic permittivity and Born charges", "method": {"name": "HSE06 perturbation theory, with the ions held, on the structure from r²SCAN", "program": "dft", "known_error": "In our tests of HSE06 on 19 crystals without moments, the electronic permittivity was typically 2% from the measured one, and at worst 35% too low."}, "notes": ["The indices and the reflectance, at normal incidence, hold well below the gap and above the vibrations, and the polarisability is by Clausius and Mossotti's relation. A single permittivity is a mean over directions, and the single index and the reflectance follow from the mean electronic permittivity. The principal indices are listed lowest first, and the birefringence is their spread.", "Tensors have x along a and y in the plane of a and b, and a Born tensor is that of the atom at its site's listed position, with a row for each direction of the field.", "The structure's stability wasn't tested in HSE06.", "The remaining notes are on the crystal's structure and ground state.", "The gap in r²SCAN is typically 20 to 30% too narrow, by our tests."], "structure": {"cell": {"a": 3.972, "c": 15.096}, "sites": [["Sr", "3a", 0, 0, 0], ["C", "3b", 0, 0, 0.5], ["N", "6c", 0, 0, 0.4185]], "relaxed_in": "r²SCAN", "starting_structure": "a measured one from the Crystallography Open Database"}, "values": {"electronic_permittivity": 2.96, "refractive_index": 1.72, "principal_refractive_indices": [1.57, 1.57, 1.985], "birefringence": 0.415, "reflectance_below_the_gap": 0.07, "electronic_polarisability_Å3_per_formula_unit": 6.48, "electronic_permittivity_tensor": [[2.46, 0, 0], [0, 2.46, 0], [0, 0, 3.94]], "born_charges_e": [{"site": "Sr", "mean": 2.52, "tensor": [[2.44, 0, 0], [0, 2.44, 0], [0, 0, 2.7]]}, {"site": "C", "mean": 1.53, "tensor": [[-0.15, 0, 0], [0, -0.15, 0], [0, 0, 4.9]]}, {"site": "N", "mean": -2.03, "tensor": [[-1.14, 0, 0], [0, -1.14, 0], [0, 0, -3.8]]}]}, "ground_state": {"method": "r²SCAN", "program": "dft", "energy_above_hull_meV_per_atom": 0, "magnetic_order": "none"}, "run_times": {"this_property": ["HSE06 single point (4 atoms, 49 k-points): 8 s on 16 vCPUs (Intel Xeon).", "HSE06 DFPT permittivity and Born charges with their ground state (4 atoms, 49 k-points, 128-point k-mesh for the field's response in a reduced basis, 3×3×3 k-mesh for the exact exchange in that response): 3.6 min on 16 vCPUs (Intel Xeon).", "Together these used 59 vCPU-minutes."]}}